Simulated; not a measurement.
{"formula": "CsBiSnBr6", "space_group": "P312", "property": "band gap", "method": {"name": "HSE06, without phonons or spin–orbit coupling, but for the values that name the coupling", "program": "dft", "known_error": "In our tests on 56 compounds of Tl, Pb or Bi, HSE06 without spin–orbit coupling missed the measured gap by 0.5 eV on average, and was usually too wide."}, "notes": ["HSE06's band edges were sought on its k-mesh, at points where the ground state's bands lie at or near their edges, and where its own levels pointed to a narrower gap. So a place that symmetry doesn't fix is usually taken from those bands, and is only rough.", "The change that spin–orbit coupling makes to the gap is from HSE06 made self-consistent with it.", "In our tests on 16 gaps under 4 eV, HSE06 with the coupling was 0.2 eV narrower than measured on average, and it can be 1 eV narrower in an ionic crystal.", "Coordinates of k are in the reciprocal axes of the conventional cell."], "structure": {"cell": {"a": 7.597, "c": 7.475}, "sites": [["Cs", "1a", 0, 0, 0], ["Bi", "1d", "1/3", "2/3", 0.5], ["Sn", "1f", "2/3", "1/3", 0.5], ["Br", "6l", 0.0106, 0.3907, 0.2685]], "relaxed_in": "r²SCAN+rVV10", "starting_structure": "a calculated one from the Alexandria database"}, "values": {"band_gap_eV": 3.2, "gap_type": "indirect", "valence_top_at": "near k = (0.67, −0.33, 0.33)", "conduction_bottom_at": "A", "least_direct_gap_eV": 3.34, "least_direct_gap_at": "A", "band_gap_with_spin_orbit_eV": 2.37, "gap_type_with_spin_orbit": "direct, or nearly so", "least_direct_gap_with_spin_orbit_eV": 2.37}, "ground_state": {"method": "r²SCAN+rVV10", "program": "dft", "energy_above_hull_meV_per_atom": 58, "band_gap_eV": 2.74, "band_gap_with_spin_orbit_eV": 1.9, "magnetic_order": "none"}, "run_times": {"this_property": ["HSE06 single point with band energies, 2 runs (9 atoms): 24 s (12 k-points, bands at 2 k-points) and 51 s (3×3×3 k-mesh, bands at 6 k-points) on 16 vCPUs (Intel Xeon).", "HSE06+SOC single point with band energies (9 atoms, 12 k-points, bands at 2 k-points): 2.6 min on 16 vCPUs (Intel Xeon).", "Together these used 62 vCPU-minutes."]}}